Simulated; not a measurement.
{"property": "binding energies and charge levels of a defect pair", "host": "β-Ga₂O₃", "formula": "Ga2O3", "space_group": "C2/m", "defect": "Be on a site of Ga next to Cl on a site of O", "symbol": "Be_Ga–Cl_O", "method": "The defects' values and the gaps are calculated by DFT, and not measured. The main ones are the hybrid HSE06's, with PBE0's and r²SCAN's beside them where those were obtained. The program is the DFT code, a plane-wave PAW code, at 420 eV, with one mean-value k-point in each supercell. In every functional the cell is held at r²SCAN's lattice, and the host's sites and the distances between them are r²SCAN's. At each charge r²SCAN relaxed many starts in the small cell (sites, bonds made or broken, spins and random moves), and the best of those in the main cell. HSE06 then relaxed the best few at the charges that might be stable, with further starts where a carrier might settle on one atom. PBE0, whose gap is wider, relaxed HSE06's lowest states again. Charged cells have Kumagai and Oba's correction (Phys. Rev. B 89, 195205), by our own code, with the static permittivity. Band edges are the perfect crystal's in the same functional, a hybrid's from a coarse mesh plus r²SCAN's change to a fine one, and they aren't shifted to the measured gap. As a check of the size, r²SCAN's lowest structures were relaxed again in the large cell. There is no spin–orbit coupling, dispersion term or vibrational energy. Each run's spin is collinear and fixed. Open shells with no net spin were tried only on dangling bonds in a covalent crystal, or where some moments had turned over by themselves. Holes on separate anions were mostly tried only with parallel spins, so their net spin is undecided.", "known_error": "Against 60 measured levels of pairs, most of them in Si and none a deep one in an oxide, this method's HSE06 missed by 0.09 eV on average and by at most 0.42, so close levels or spins may be in the wrong order, and 14 of the 60 came out metastable or at or beyond a band's edge. Against 18 measured binding energies HSE06 missed by 0.21 eV on average and by at most 0.74, nearly always binding too strongly. Other functionals' values weren't checked against measurements. Levels in wide-gap oxides and nitrides are probably less sure, since they move with the share of exact exchange. The large cell moved about 95% of r²SCAN's levels and bindings by 0.09 eV or less, though it tends to move a layered host's further. Searching 61 defects again, with three times the random moves, found a lower state in HSE06 for 5 of them, by 0.2 to 0.5 eV, and at 7 of 183 stable charges.", "definitions": "The two parts are nearest neighbours of their kinds of site, and an interstitial lies beside its partner or on an atom beside it. A binding energy is the separate parts' energy less the pair's, so it's positive where they attract. At a fixed charge the parts share it in the cheapest way that their counted states allow, which may leave a hole (h⁺) or an electron (e⁻) to the crystal. At a given Fermi level each has its own stable charge, and electrons come and go at that level. A neutral defect is the lowest of its neutral state and its charged ones with their carriers given to the crystal, at the band's edge or self-trapped. Each charge has the lowest sites, shape and spin that were found for it, so a level may join states on unlike sites. Levels are thermodynamic. Stable charges, structures and unlabelled values are HSE06's. A level at or just beyond an edge is of a localised state, and may lie inside the real gap, above all where HSE06's is too narrow. Another functional's values are for the same charges, from its own valence band, and may lie outside its own gap. They're left out where no such state was obtained in it, or its lowest isn't counted. A state isn't counted if a carrier has over 30% of its weight spread on the far half of the atoms, so shallow, hydrogen-like levels are missing, and such a donor or acceptor shows as charged across the gap. Nor is one in which the host breaks down at an extreme charge, by joining its anions with more holes than the parts bring or by further atoms leaving their sites, though most that have a milder charge's shape do count, as do most pairs with v_O at +2. Such states weren't searched in full. A state's energy is its cell's less the perfect cell's, with its electrons exchanged at the valence band's top and no reservoir for its atoms. Its nearest atoms are in Å from its middle. An atom's moment is the spin in its share of the cell, which can be a neighbour's dangling bond's. A small v is a vacancy.", "notes_with_values_in_HSE06_unless_they_name_another_method": ["Some of these results are doubtful; see the notes after them."], "band_gap_eV": {"HSE06": 4.18, "PBE0": 4.9, "r2SCAN": 3.03}, "binding_energies": {"at_fixed_charge": [{"reaction": "Be_Ga(+1) + Cl_O(+1) → Be_Ga–Cl_O(+2)", "binding_eV": {"HSE06": 0.56, "PBE0": 0.56, "r2SCAN": 0.12, "r2SCAN_in_the_large_cell": 0.11}}, {"reaction": "Be_Ga(0) + Cl_O(+1) → Be_Ga–Cl_O(+1)", "binding_eV": {"HSE06": 0.78, "PBE0": 0.77, "r2SCAN": 0.91, "r2SCAN_in_the_large_cell": 0.93}}, {"reaction": "Be_Ga(-1) + Cl_O(+1) → Be_Ga–Cl_O(0)", "binding_eV": {"HSE06": 1.41, "PBE0": 1.41, "r2SCAN": 1.38, "r2SCAN_in_the_large_cell": 1.36}}], "by_fermi_level_in_HSE06": [{"fermi_level": "the host's own trapped hole's", "reaction": "Be_Ga(+1) + Cl_O(+1) → Be_Ga–Cl_O(+2)", "doubt": "Undecided, since in HSE06 it would move by -0.8 eV with the rearranged states that aren't counted.", "binding_eV": {"HSE06": 0.56}}, {"fermi_level": "mid-gap", "reaction": "Be_Ga(-1) + Cl_O(+1) → Be_Ga–Cl_O(0)", "binding_eV": {"HSE06": 1.41}}, {"fermi_level": "the conduction band's bottom", "reaction": "Be_Ga(-1) + Cl_O(+1) → Be_Ga–Cl_O(0)", "binding_eV": {"HSE06": 1.41}}], "between_neutral_defects_in_HSE06": {"binding_eV": {"HSE06": 4.4}, "with_their_carriers_in_the_crystal": ["Cl_O(+1)"]}, "further_apart_in_r2SCAN": {"charge": 0, "about": "Some pairings beyond nearest neighbours, on the nearest pair's kinds of site, each relaxed once at its spin, with no search. A negative energy means that it's bound more strongly.", "pairings": [{"sites_apart_Å": 3.3, "energy_above_the_nearest_pair_eV": {"r2SCAN": 1.05}}, {"sites_apart_Å": 3.3, "energy_above_the_nearest_pair_eV": {"r2SCAN": 1.11}}, {"sites_apart_Å": 3.55, "energy_above_the_nearest_pair_eV": {"r2SCAN": 1.12}}, {"sites_apart_Å": 4.29, "energy_above_the_nearest_pair_eV": {"r2SCAN": 0.97}}, {"sites_apart_Å": 4.49, "energy_above_the_nearest_pair_eV": {"r2SCAN": 1.08}}]}}, "stable_charges_in_HSE06": [2, 1, 0], "charge_transition_levels": [{"transition": "(+2/+1)", "above_valence_band_eV": {"HSE06": 0.34, "PBE0": 0.73, "r2SCAN": -0.88, "r2SCAN_in_the_large_cell": -0.89}, "below_conduction_band_in_HSE06_eV": 3.84}, {"transition": "(+1/0)", "above_valence_band_eV": {"HSE06": 0.56, "PBE0": 0.94, "r2SCAN": -0.07, "r2SCAN_in_the_large_cell": -0.04}, "below_conduction_band_in_HSE06_eV": 3.63}], "parts_alone": {"Be_Ga": {"stable_charges_in_HSE06": [1, 0, -1], "charge_transition_levels": [{"transition": "(+1/0)", "above_valence_band_eV": {"HSE06": 0.55, "PBE0": 0.94, "r2SCAN": -0.1, "r2SCAN_in_the_large_cell": -0.08}, "below_conduction_band_in_HSE06_eV": 3.63}, {"transition": "(0/-1)", "above_valence_band_eV": {"HSE06": 1.2, "PBE0": 1.59, "r2SCAN": 0.4, "r2SCAN_in_the_large_cell": 0.39}, "below_conduction_band_in_HSE06_eV": 2.99}]}, "Cl_O": {"stable_charges_in_HSE06": [1], "charge_transition_levels": []}}, "states": [{"method": "HSE06", "charge": 2, "stable_for_fermi_levels_eV": [0.0, 0.34], "net_spin_μB": 0, "structure": "One Cl lies 0.79 Å from a 3-fold site of O, with 1 O at 1.65 Å, 1 Be at 2.32 Å and 1 Ga at 2.54 Å. One Be lies 0.67 Å from a 4-fold site of Ga, with 3 O at 1.57 to 1.62 Å and 1 Cl at 2.32 Å. Those two atoms are 2.32 Å apart. Of the host's other atoms, these have drawn apart: Ga–O from 1.94 to 2.86 Å.", "energy_eV": {"HSE06": 3174.768}, "of_which_Kumagai_Oba_correction_eV": 0.527, "nearest_atoms": ["Cl -0.61 0.13 -0.98", "Be 0.61 -0.13 0.98", "O 1.34 -1.48 0.65", "O 1.38 1.23 0.74", "O -0.82 -0.16 1.73", "O -2.01 0.92 -0.59", "Ga 0.41 1.55 -2.82"], "next_state_found": {"method": "HSE06", "higher_by_eV": {"HSE06": 0.07}, "net_spin_μB": 2, "structure": "One Cl lies 0.37 Å from a 3-fold site of O, with 1 Be at 2.09 Å, 2 Ga at 2.41 Å and 9 O at 2.86 to 3.04 Å. One Be lies 0.58 Å from a 4-fold site of Ga, with 3 O at 1.55 to 1.64 Å and 1 Cl at 2.09 Å. Those two atoms are 2.09 Å apart. Its largest moments, in μB, are 0.61 on O, 0.60 on O, 0.36 on O and 0.35 on O."}}, {"method": "HSE06", "charge": 1, "stable_for_fermi_levels_eV": [0.34, 0.56], "net_spin_μB": 1, "structure": "One Cl lies 0.35 Å from a 3-fold site of O, with 1 Be at 2.15 Å, 2 Ga at 2.36 to 2.39 Å and 9 O at 2.85 to 3.04 Å. One Be lies 0.56 Å from a 4-fold site of Ga, with 3 O at 1.57 to 1.68 Å and 1 Cl at 2.15 Å. Those two atoms are 2.15 Å apart. Its largest moments, in μB, are 0.64 on O and 0.32 on O.", "energy_eV": {"HSE06": 3175.107}, "of_which_Kumagai_Oba_correction_eV": 0.12, "nearest_atoms": ["Cl -0.37 -0.06 -1.01", "Be 0.37 0.06 1.01", "O 1.22 1.36 0.88", "O -0.99 -0.01 1.83", "O 1.17 -1.41 1.03", "Ga 0.23 -1.68 -2.63", "Ga 0.23 1.62 -2.61", "O 0.77 -1.55 3.30"], "next_state_found": {"method": "HSE06", "higher_by_eV": {"HSE06": 0.26}, "net_spin_μB": 1, "structure": "One Cl lies 0.46 Å from a 3-fold site of O, with 1 Be at 2.22 Å, 2 Ga at 2.38 to 2.46 Å and 9 O at 2.69 to 3.00 Å. One Be lies 0.53 Å from a 4-fold site of Ga, with 3 O at 1.59 to 1.64 Å and 1 Cl at 2.22 Å. Those two atoms are 2.22 Å apart. Its largest moments, in μB, are 0.81 on O."}}, {"method": "HSE06", "charge": 0, "stable_for_fermi_levels_eV": [0.56, 4.18], "net_spin_μB": 0, "structure": "One Be lies 0.53 Å from a 4-fold site of Ga, with 3 O at 1.59 to 1.63 Å and 1 Cl at 2.22 Å. One Cl lies 0.34 Å from a 3-fold site of O, with 1 Be at 2.22 Å, 2 Ga at 2.35 Å and 8 O at 2.87 to 2.93 Å. Those two atoms are 2.22 Å apart.", "energy_eV": {"HSE06": 3175.666}, "of_which_Kumagai_Oba_correction_eV": 0, "nearest_atoms": ["Be 0.43 0.00 1.02", "Cl -0.43 0.00 -1.02", "O 1.23 -1.38 0.90", "O 1.23 1.38 0.89", "O -0.96 0.00 1.86", "Ga 0.21 -1.65 -2.56", "Ga 0.21 1.65 -2.57"], "next_state_found": {"method": "HSE06", "higher_by_eV": {"HSE06": 0.55}, "net_spin_μB": 0, "structure": "One Be lies 0.65 Å from a 4-fold site of Ga, with 3 O at 1.56 to 1.60 Å and 1 Cl at 2.21 Å. One Cl lies 0.31 Å from a 4-fold site of O, with 1 Be at 2.21 Å, 3 Ga at 2.34 to 2.42 Å and 8 O at 2.76 to 2.94 Å. Those two atoms are 2.21 Å apart."}}], "search": {"charges_tried": [-2, -1, 0, 1, 2, 3, 4], "r2SCAN_relaxations_in_the_small_cell": 347, "r2SCAN_relaxations_in_the_main_cell": 23, "HSE06_relaxations": 16}, "host_crystal": {"lattice": "relaxed in r²SCAN", "primitive_cell_Å": ["0.0000 3.0389 0.0000", "-1.3883 0.0000 5.6397", "6.1273 -1.5195 0.0024"], "atoms_Å": ["Ga 0.7000 0.0000 1.6630", "Ga 4.0390 1.5195 3.9792", "Ga 3.9246 0.0000 1.0480", "Ga 0.8144 1.5195 4.5941", "O 1.1667 0.0000 3.4363", "O 3.5723 1.5195 2.2059", "O 2.0360 0.0000 0.3591", "O 2.7030 1.5195 5.2830", "O 5.0319 0.0000 4.2674", "O -0.2929 1.5195 1.3748"], "static_permittivity_in_r2SCAN_xx_yy_zz": [10.2, 10.4, 12.2], "supercells": {"small": {"atoms": 80, "nearest_image_Å": 9.5}, "main": {"atoms": 170, "nearest_image_Å": 12.6, "matrix": [[-2, -2, -1], [-4, 1, 0], [1, -1, -2]], "k_point": [0.23, -0.188, -0.083]}, "large": {"atoms": 340, "nearest_image_Å": 16.3}}}, "notes_on_the_results": {"notes_with_values_in_HSE06_unless_they_name_another_method": ["Be_Ga–Cl_O(+2) has another spin within 0.1 eV, so its spin is undecided.", "Be_Ga(+2) has a state in which atoms of the host have joined or left their sites to take the further holes, which isn't counted. It would lie under the less positive charges for a Fermi level below 0.79 eV.", "In HSE06 the host traps a hole by itself, 0.24 eV from the band's edge, so a further one that a defect holds no more than 0.05 eV deeper isn't counted."]}, "run_times": ["search of many r²SCAN relaxations, four at a time, in the small cell, 10 runs (80 atoms): 578 to 2,400 s each on 16 vCPUs (AMD EPYC, Intel Xeon).", "r²SCAN relaxation, in the main cell, 29 runs: 52 to 378 s each on 8 vCPUs (AMD EPYC, Intel Xeon).", "HSE06 band edges, in the primitive cell (10 atoms): 16 s on 32 vCPUs (AMD EPYC).", "r²SCAN band edges, in the primitive cell, 2 runs (10 atoms): 4 to 44 s each on 32 vCPUs (AMD EPYC).", "HSE06 relaxation, in the main cell, 17 runs: 6 to 22 s each on one H100.", "r²SCAN relaxation, in the large cell: 58 s on 32 vCPUs (AMD EPYC).", "r²SCAN relaxation, in the large cell, 4 runs: 6 to 17 s each on one H100.", "PBE0 relaxation, in the main cell, 5 runs: 6 to 10 s each on one H100.", "PBE0 band edges, in the primitive cell (10 atoms): 13 s on 32 vCPUs (AMD EPYC)."]}